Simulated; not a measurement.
{"formula": "CsHSeO4", "space_group": "P2_1/c", "property": "phonon spectrum", "method": {"name": "harmonic phonons by finite displacements in r²SCAN", "program": "The DFT code for the forces and phonopy 4.13 for the interpolation, with our own scripts for the force constants and sums", "known_error": "In our tests of r²SCAN on insulators without moments, the highest optical frequency at Γ, without any longitudinal shift, was typically 1.3% from the measured one (91 crystals) and the entropy at 298 K 1.2% (62), with nine in ten within about 6 and 4%, but one soft polar mode was 30% too low."}, "notes": ["The force constants are from frozen waves at 8 distinct wavevectors, on a superlattice that is at least 15 Å across.", "The LO–TO splitting is from Born charges and ε∞ found by perturbation theory with r²SCAN.", "The optical frequencies at Γ are without the shift of the longitudinal modes.", "The sums over the modes are given whether or not the crystal survives to each temperature, and leave out anharmonicity and thermal expansion.", "An instability between the calculated wavevectors could be missed, as could a weak one to a uniform strain.", "The Debye temperature is that of a Debye spectrum with the same mean frequency, and can lie far from the usual one, which rests on the sound waves.", "The dispersion's lines are in the reciprocal axes of the conventional cell, and run from Γ up to the wave that doubles the primitive cell. A point with * is interpolated, which is least sure for the lowest branches, and can make a real mode imaginary. At ζ = 0 the longitudinal modes have their shift for that direction.", "Wavevectors q are in the reciprocal axes of the conventional cell.", "The remaining notes are on the crystal's structure and ground state.", "The gap in r²SCAN is typically 20 to 30% too narrow, by our tests."], "values": {"has_imaginary_modes": false, "highest_frequency_cm-1": 2924, "optical_frequencies_at_gamma_cm-1": [35, 38, 40, 43, 43, 47, 49, 49, 56, 56, 62, 63, 64, 67, 70, 71, 71, 77, 79, 79, 81, 83, 90, 91, 91, 104, 104, 112, 115, 172, 174, 176, 179, 289, 292, 296, 301, 314, 319, 356, 356, 358, 361, 372, 381, 383, 384, 386, 391, 406, 410, 421, 428, 693, 696, 696, 701, 826, 831, 854, 859, 885, 890, 891, 892, 905, 905, 911, 922, 930, 938, 946, 950, 1286, 1286, 1286, 1290, 2804, 2807, 2891, 2899], "highest_longitudinal_frequency_at_gamma_cm-1": 2924, "frequencies_at_zone_boundary_cm-1": {"q = (1/2, 0, 0)": [19, 22, 35, 35, 47, 48, 48, 49, 55, 56, 57, 58, 59, 62, 64, 65, 69, 70, 71, 73, 73, 77, 78, 80, 82, 87, 90, 94, 103, 104, 109, 116, 173, 174, 176, 178, 288, 293, 296, 299, 313, 316, 355, 356, 359, 360, 376, 378, 386, 389, 395, 396, 406, 410, 425, 426, 694, 694, 696, 712, 827, 832, 854, 859, 883, 890, 891, 893, 902, 911, 926, 927, 933, 940, 945, 947, 1286, 1286, 1290, 1292, 2804, 2807, 2892, 2896], "q = (0, 1/2, 0)": [22, 22, 31, 31, 38, 38, 47, 47, 52, 52, 54, 54, 57, 57, 67, 67, 70, 70, 73, 73, 80, 80, 83, 83, 85, 85, 93, 93, 105, 105, 113, 113, 173, 173, 179, 179, 291, 291, 298, 298, 316, 316, 357, 357, 358, 358, 377, 377, 382, 382, 389, 389, 416, 416, 428, 428, 695, 695, 698, 698, 828, 828, 857, 857, 887, 887, 892, 892, 903, 903, 918, 918, 937, 937, 965, 965, 1287, 1287, 1288, 1288, 2805, 2805, 2911, 2911], "q = (1/2, 1/2, 1/2)": [27, 27, 43, 43, 49, 49, 49, 49, 53, 53, 56, 56, 61, 61, 62, 62, 66, 66, 73, 73, 73, 73, 79, 79, 85, 85, 86, 86, 110, 110, 113, 113, 179, 179, 182, 182, 293, 293, 295, 295, 333, 333, 334, 334, 366, 366, 372, 372, 385, 385, 393, 393, 421, 421, 422, 422, 697, 697, 699, 699, 843, 843, 846, 846, 885, 885, 890, 890, 911, 911, 916, 916, 940, 940, 959, 959, 1286, 1286, 1288, 1288, 2850, 2850, 2871, 2871], "q = (0, 1/2, 1/2)": [31, 31, 39, 39, 41, 41, 44, 44, 47, 47, 57, 57, 62, 62, 64, 64, 71, 71, 75, 75, 75, 75, 76, 76, 83, 83, 87, 87, 110, 110, 111, 111, 180, 180, 181, 181, 295, 295, 296, 296, 334, 334, 335, 335, 369, 369, 371, 371, 385, 385, 388, 388, 419, 419, 422, 422, 697, 697, 702, 702, 842, 842, 847, 847, 886, 886, 889, 889, 909, 909, 917, 917, 942, 942, 954, 954, 1289, 1289, 1290, 1290, 2859, 2859, 2866, 2866], "q = (0, 0, 1/2)": [31, 31, 35, 35, 40, 40, 43, 43, 46, 46, 50, 50, 61, 61, 62, 62, 67, 67, 71, 71, 76, 76, 79, 79, 87, 87, 91, 91, 106, 106, 111, 111, 178, 178, 184, 184, 292, 292, 300, 300, 334, 334, 337, 337, 364, 364, 381, 381, 385, 385, 388, 388, 417, 417, 422, 422, 695, 695, 705, 705, 840, 840, 850, 850, 888, 888, 895, 895, 908, 908, 920, 920, 935, 935, 950, 950, 1288, 1288, 1291, 1291, 2856, 2856, 2876, 2876], "q = (1/2, 0, 1/2)": [33, 33, 35, 35, 42, 42, 50, 50, 52, 52, 54, 54, 61, 61, 62, 62, 65, 65, 73, 73, 74, 74, 79, 79, 87, 87, 88, 88, 109, 109, 109, 109, 179, 179, 181, 181, 294, 294, 295, 295, 333, 333, 336, 336, 365, 365, 373, 373, 389, 389, 393, 393, 417, 417, 421, 421, 696, 696, 702, 702, 842, 842, 848, 848, 886, 886, 890, 890, 910, 910, 927, 927, 937, 937, 951, 951, 1286, 1286, 1288, 1288, 2852, 2852, 2872, 2872], "q = (1/2, 1/2, 0)": [36, 36, 40, 40, 44, 44, 47, 47, 51, 51, 56, 56, 62, 62, 66, 66, 68, 68, 75, 75, 76, 76, 81, 81, 85, 85, 91, 91, 105, 105, 112, 112, 173, 173, 179, 179, 290, 290, 298, 298, 313, 313, 355, 355, 359, 359, 378, 378, 388, 388, 389, 389, 416, 416, 426, 426, 694, 694, 701, 701, 829, 829, 857, 857, 886, 886, 892, 892, 903, 903, 919, 919, 938, 938, 959, 959, 1286, 1286, 1290, 1290, 2805, 2805, 2900, 2900]}, "dispersion_cm-1": {"(ζ, 0, 0)": {"ζ = 0": [0, 0, 0, 35, 38, 40, 43, 43, 47, 49, 49, 56, 56, 62, 63, 64, 68, 70, 71, 71, 77, 79, 81, 83, 89, 90, 91, 104, 104, 104, 112, 115, 172, 174, 176, 179, 289, 292, 296, 301, 314, 319, 357, 358, 359, 361, 372, 381, 384, 386, 391, 398, 406, 410, 421, 429, 693, 696, 696, 711, 826, 832, 854, 859, 885, 890, 891, 892, 905, 905, 922, 930, 932, 938, 946, 950, 1286, 1286, 1290, 1291, 2804, 2808, 2891, 2899], "ζ = 1/4*": [13, 13, 33, 36, 38, 44, 47, 48, 49, 51, 53, 53, 56, 61, 64, 65, 68, 70, 70, 73, 76, 77, 80, 82, 88, 89, 90, 99, 103, 104, 110, 115, 172, 174, 176, 178, 288, 292, 296, 300, 314, 318, 356, 356, 359, 361, 373, 381, 385, 387, 393, 397, 406, 410, 423, 428, 694, 695, 696, 712, 826, 832, 854, 859, 884, 890, 891, 893, 902, 909, 923, 929, 932, 939, 946, 949, 1286, 1286, 1290, 1291, 2804, 2808, 2891, 2897], "ζ = 1/2": [19, 22, 35, 35, 47, 48, 48, 49, 55, 56, 57, 58, 59, 62, 64, 65, 69, 70, 71, 73, 73, 77, 78, 80, 82, 87, 90, 94, 103, 104, 109, 116, 173, 174, 176, 178, 288, 293, 296, 299, 313, 316, 355, 356, 359, 360, 376, 378, 386, 389, 395, 396, 406, 410, 425, 426, 694, 694, 696, 712, 827, 832, 854, 859, 883, 890, 891, 893, 902, 911, 926, 927, 933, 940, 945, 947, 1286, 1286, 1290, 1292, 2804, 2807, 2892, 2896]}, "(0, ζ, 0)": {"ζ = 0": [0, 0, 0, 35, 38, 40, 43, 44, 47, 49, 49, 56, 57, 62, 63, 64, 67, 70, 71, 72, 79, 79, 81, 83, 85, 90, 91, 96, 104, 112, 113, 115, 172, 176, 176, 179, 289, 292, 296, 301, 314, 319, 356, 357, 358, 361, 373, 381, 383, 384, 386, 391, 410, 421, 428, 428, 695, 696, 696, 701, 826, 831, 854, 859, 886, 890, 891, 892, 905, 905, 911, 922, 930, 946, 950, 971, 1286, 1286, 1288, 1290, 2804, 2807, 2899, 2924], "ζ = 1/4*": [11, 16, 28, 33, 36, 40, 42, 44, 48, 51, 54, 57, 58, 62, 64, 66, 66, 70, 72, 73, 78, 80, 81, 83, 85, 88, 91, 96, 105, 108, 113, 114, 173, 174, 178, 179, 289, 291, 297, 300, 314, 318, 356, 357, 357, 360, 374, 380, 382, 383, 387, 391, 412, 420, 428, 428, 695, 696, 697, 700, 827, 830, 855, 858, 886, 889, 892, 892, 903, 904, 914, 921, 932, 941, 957, 970, 1286, 1287, 1287, 1289, 2804, 2806, 2903, 2920], "ζ = 1/2": [22, 22, 31, 31, 38, 38, 47, 47, 52, 52, 54, 54, 57, 57, 67, 67, 70, 70, 73, 73, 80, 80, 83, 83, 85, 85, 93, 93, 105, 105, 113, 113, 173, 173, 179, 179, 291, 291, 298, 298, 316, 316, 357, 357, 358, 358, 377, 377, 382, 382, 389, 389, 416, 416, 428, 428, 695, 695, 698, 698, 828, 828, 857, 857, 887, 887, 892, 892, 903, 903, 918, 918, 937, 937, 965, 965, 1287, 1287, 1288, 1288, 2805, 2805, 2911, 2911]}, "(0, 0, ζ)": {"ζ = 0": [0, 0, 0, 35, 38, 40, 43, 43, 47, 49, 50, 56, 56, 62, 63, 64, 68, 71, 71, 77, 77, 79, 81, 82, 83, 90, 91, 95, 104, 104, 112, 115, 172, 174, 176, 198, 289, 292, 296, 301, 314, 321, 357, 358, 361, 372, 381, 383, 384, 386, 387, 391, 406, 410, 421, 431, 693, 696, 696, 714, 826, 842, 854, 859, 885, 891, 892, 903, 905, 905, 914, 922, 930, 938, 950, 954, 1286, 1286, 1290, 1292, 2804, 2862, 2891, 2899], "ζ = 1/4*": [18, 20, 24, 36, 38, 39, 43, 43, 46, 48, 51, 55, 56, 62, 63, 64, 66, 67, 71, 71, 77, 77, 81, 82, 85, 90, 90, 94, 103, 106, 110, 115, 175, 177, 178, 192, 290, 295, 295, 301, 320, 324, 350, 352, 361, 369, 380, 382, 384, 385, 386, 390, 412, 413, 420, 429, 693, 696, 699, 711, 830, 844, 850, 856, 887, 890, 891, 900, 903, 912, 914, 922, 932, 937, 950, 952, 1287, 1288, 1289, 1292, 2820, 2866, 2885, 2888], "ζ = 1/2": [31, 31, 35, 35, 40, 40, 43, 43, 46, 46, 50, 50, 61, 61, 62, 62, 67, 67, 71, 71, 76, 76, 79, 79, 87, 87, 91, 91, 106, 106, 111, 111, 178, 178, 184, 184, 292, 292, 300, 300, 334, 334, 337, 337, 364, 364, 381, 381, 385, 385, 388, 388, 417, 417, 422, 422, 695, 695, 705, 705, 840, 840, 850, 850, 888, 888, 895, 895, 908, 908, 920, 920, 935, 935, 950, 950, 1288, 1288, 1291, 1291, 2856, 2856, 2876, 2876]}}, "density_of_states": {"bin_width_cm-1": 200, "percent_of_modes": [43, 19, 5, 5, 19, 0, 5, 0, 0, 0, 0, 0, 0, 0, 5]}, "mean_frequency_cm-1": 522, "mean_frequency_by_element_cm-1": {"Cs": 57, "H": 1594, "Se": 315, "O": 422}, "debye_temperature_of_the_mean_frequency_K": 1001, "widest_gap_cm-1": 1510, "branch_groups": [{"branches": 32, "range_cm-1": [0, 116], "kinetic_energy_percent": {"O": 43, "Cs": 37, "Se": 20}}, {"branches": 4, "range_cm-1": [172, 201], "kinetic_energy_percent": {"O": 85, "Se": 12}}, {"branches": 4, "range_cm-1": [288, 301], "kinetic_energy_percent": {"O": 97}}, {"branches": 12, "range_cm-1": [313, 398], "kinetic_energy_percent": {"O": 83, "Se": 15}}, {"branches": 4, "range_cm-1": [406, 432], "kinetic_energy_percent": {"O": 83, "Se": 15}}, {"branches": 4, "range_cm-1": [693, 720], "kinetic_energy_percent": {"O": 83, "Se": 16}}, {"branches": 4, "range_cm-1": [826, 859], "kinetic_energy_percent": {"O": 67, "H": 24}}, {"branches": 12, "range_cm-1": [883, 971], "kinetic_energy_percent": {"O": 62, "H": 24, "Se": 14}}, {"branches": 4, "range_cm-1": [1285, 1294], "kinetic_energy_percent": {"H": 94}}, {"branches": 4, "range_cm-1": [2804, 2924], "kinetic_energy_percent": {"H": 93}}], "zero_point_energy_meV_per_atom": 97.1, "vibrational_free_energy_meV_per_atom": {"50 K": 96, "100 K": 92, "200 K": 75, "298 K": 51, "600 K": -54, "1000 K": -243}, "vibrational_entropy_J_per_K_mol_atoms": {"50 K": 5.4, "100 K": 11.5, "200 K": 20.1, "298 K": 26.3, "600 K": 39.7, "1000 K": 51.0}, "isochoric_heat_capacity_J_per_K_mol_atoms": {"50 K": 7.2, "100 K": 10.4, "200 K": 14.3, "298 K": 17.0, "600 K": 21.1, "1000 K": 23.0}, "isochoric_specific_heat_at_298_K_J_per_g_K": 0.429, "mean_on_site_force_constant_N_per_m": {"Cs": 29, "H": 197, "Se": 956, "O": 292}, "rms_displacement_along_one_axis_at_298_K_Å": {"Cs": 0.166, "H": 0.201, "Se": 0.144, "O": 0.199}, "rms_displacement_along_one_axis_at_0_K_Å": {"Cs": 0.051, "H": 0.13, "Se": 0.047, "O": 0.08}, "rms_displacement_by_axis_at_298_K_Å": {"Cs": {"a": 0.158, "b": 0.169, "c": 0.171}, "H": {"a": 0.192, "b": 0.216, "c": 0.197}, "Se": {"a": 0.138, "b": 0.14, "c": 0.149}, "O": {"a": 0.188, "b": 0.195, "c": 0.207}}}, "structure": {"cell": {"a": 8.008, "b": 8.534, "c": 7.765, "beta": 111.24}, "sites": [["Cs", "4e", 0.2082, 0.1285, 0.2075], ["H", "4e", 0.3915, 0.7065, 0.9656], ["Se", "4e", 0.2548, 0.627, 0.2237], ["O", "4e", 0.1097, 0.734, 0.6396], ["O", "4e", 0.1779, 0.0177, 0.8078], ["O", "4e", 0.3516, 0.5671, 0.0817], ["O", "4e", 0.4358, 0.7097, 0.4003]], "relaxed_in": "r²SCAN", "starting_structure": "a calculated one from the Materials Project"}, "ground_state": {"method": "r²SCAN", "program": "dft", "energy_above_hull_meV_per_atom": 0, "magnetic_order": "none"}, "notes_on_the_results": {"notes": ["The zone's boundary is listed only where a wave doubles the cell. The softest mode there has 57% of its kinetic energy on Cs, 24% on Se and 19% on O, and moves the atoms mostly along b."]}, "run_times": {"this_property": ["r²SCAN single point (28 atoms, 32 k-points): 27 s on 4 vCPUs (AMD EPYC).", "r²SCAN single point, 189 runs: from 8 s (28 atoms, 32 k-points) to 29 s (56 atoms, 16 k-points) on 16 vCPUs, summing to 59 min.", "r²SCAN DFPT permittivity and Born charges with their ground state (28 atoms, 3×3×3 k-mesh, further k-points of its own for the field's response): 22 s on 16 vCPUs (AMD EPYC).", "phonopy, phonon spectrum and thermal properties from given force constants (28 atoms): 7 s on 4 vCPUs (AMD EPYC).", "phonopy, phonon density of states from given force constants (28 atoms): 3 s on 4 vCPUs (AMD EPYC).", "phonopy, phonon dispersion from given force constants (28 atoms): 1 s on 4 vCPUs (AMD EPYC).", "Together these used 16 vCPU-hours."]}}